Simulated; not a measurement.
{"formula": "TiO2", "space_group": "I4_1/amd", "property": "point defect", "of": {"defect": "Al on Ti's site"}, "method": {"name": "HSE06 supercell at one k-point, with the atoms relaxed from where r²SCAN left them after a search in PBEsol, and corrected for its size, with r²SCAN's changes of energy in a larger supercell of 144 atoms", "program": "VASP 6.6.1, with our DFT code for the band gap and the permittivities, and pydefect 0.10.1 for the correction", "known_error": "Only two deep acceptors' levels were checked, which were 0.06 and 0.13 eV deeper than measured; those tests had no larger supercell and no relaxation in the hybrid."}, "notes": ["Charges from +3 to −1 were calculated, in a supercell of 72 atoms whose images lie 9.6 Å apart. There, at one mean-value k-point, away from Γ, VASP relaxed 19 defect structures with PBEsol, and then, with r²SCAN, the best at each charge that the defect held. A relaxation stops, often at its first step in the second functional, once it is predicted to gain under 4 meV more in the first or 8 meV in the second, and that gain is counted. One that runs out of steps may have up to 50 meV left. The size correction (after Kumagai and Oba) uses a static permittivity of 27 to 57 by axis.", "This Al has no valence electron left to give once the defect's charge is −1, so at +3 the further holes are on the host's atoms, some of which may have formed a new bond. Only the nearest neighbours are listed, so longer bonds may be left out.", "The remaining notes are on the crystal's structure and ground state.", "The gap in r²SCAN is typically 20 to 30% too narrow, by our tests."], "caution": "Some of these results are doubtful; see the notes after them.", "values": {"host_band_gap_eV": 3.68, "stable_charges": null, "transition_levels": [{"charges": "+3/+2", "above_valence_band_eV": 0.83, "below_conduction_band_eV": 2.84}, {"charges": "+2/-1", "above_valence_band_eV": null, "below_conduction_band_eV": null}]}, "structure": {"origin_choice": 2, "cell": {"a": 3.778, "c": 9.583}, "sites": [["Ti", "4a", 0, 0.75, 0.125], ["O", "8e", 0, 0.25, 0.0823]], "relaxed_in": "r²SCAN", "starting_structure": "a measured one from the Crystallography Open Database"}, "ground_state": {"method": "r²SCAN", "program": "our DFT code", "energy_above_hull_meV_per_atom": 0, "magnetic_order": "none"}, "notes_on_the_results": {"notes": ["VASP then relaxed the perfect cell and six of the defect's structures in HSE06, on the same lattice. The perfect cell's atoms moved by up to 0.01 Å, which gained 0.04 eV, and the defect's structures were given the same moves beforehand. The valence-band top is the perfect cell's highest level, moved by r²SCAN's step from its k-point to the true top. The gap of 3.68 eV is HSE06's by our DFT code on r²SCAN's structure, plus the 0.04 eV by which relaxing widened it at the cell's k-point.", "The study in r²SCAN has these doubts. The closed shell at a charge of +1 came out unstable beside a stable open one, from whose structure it wasn't started. So a lower form or spin of it may have been missed, and its energy and levels aren't settled. The hybrid started only from its structures, so a level beside a charge of +1 isn't settled here either.", "With r²SCAN, VASP also relaxed the states that are stable or nearly so in a larger supercell, of 144 atoms whose images lie 12.2 Å apart, and corrected them likewise. That changed their energies by +0.08 eV at +3, +0.08 eV at +2, +0.03 eV at +1, −0.01 eV at 0 and +0.02 eV at −1. HSE06 wasn't run in that cell, and its energies at those charges are given the same changes.", "As the Fermi level rises through the gap, the defect's charge seems to go from +3 to +2, then −1. (+3/+2) lies 0.83 eV above the valence-band top and 2.84 eV below the conduction-band bottom. (+2/−1) isn't settled, and came out 1.15 eV above the valence-band top and 2.53 eV below the conduction-band bottom. It takes more than one electron at once (negative U), and there the charge +1 lies 0.42 eV higher and 0 lies 0.34 eV higher.", "Counting from the valence-band top, the study from r²SCAN's energies, in HSE06's gap of 3.64 eV on r²SCAN's structure, has (+3/+2) at 0.25 eV; (+2/−1) at 0.90 eV. Not all of that study's levels are settled.", "At a charge of −1, it has 6 O at 1.91 Å, where Ti had 6 O at 1.93 to 1.98 Å. At a charge of +2, with one unpaired electron and 91% of the atoms' spin on two O, it has 5 O at 1.76 to 1.91 Å, where Ti had 6 O at 1.93 to 1.98 Å, and lies 0.5 Å off the site, and one O atom has moved 1.3 Å off its site. At a charge of +3, it has 5 O at 1.74 to 2.11 Å, where Ti had 6 O at 1.93 to 1.98 Å, and lies 0.5 Å off the site, and 2 O atoms have moved 1.3 Å off their sites.", "At a charge of +1 it can rearrange, but the best such structure that was found misses being stable by 0.42 eV where it comes nearest: it has 6 O at 1.81 to 1.92 Å, where Ti had 6 O at 1.93 to 1.98 Å.", "The defect's own relaxation in HSE06 gained 0.91 eV at +3, 0.04 eV at +2, 0.05 eV at +1, 0.04 eV at 0 and 0.01 eV at −1.", "The following capture's numbers are only for information, and aren't settled, since one of its two states isn't counted as stable. At a charge of 0 the defect can capture an electron from the conduction-band bottom, which frees 2.87 eV. The atoms then move, by 2.1 amu^½ Å in mass-weighted distance, and give 1.51 eV to phonons, so the emission peaks at 1.36 eV. Of that relaxation, 0.32 eV is the correction for the cell's size, mostly for the ions' polarisation beyond it. The motion and its forces are only those within the cell. By the forces that set off that motion, the phonons' mean energy is 61 meV, and so the Huang–Rhys factor is 25. That makes the band 0.71 eV wide at half its height in the cold, and 0.78 eV at 300 K. The two states' parabolas cross 0.31 eV up, which is the classical barrier to capture without light. Any error in HSE06's gap passes into these energies. This capture is at the level (0/−1), 0.81 eV above the valence-band top and 2.87 eV below the conduction-band bottom. That isn't among the levels above, since the state at a charge of 0 misses being stable by 0.34 eV where it comes nearest. In that state, with one unpaired electron and 75% of the atoms' spin on one O, it has 6 O at 1.85 to 1.94 Å, where Ti had 6 O at 1.93 to 1.98 Å.", "In the study in r²SCAN, the last hole at a charge of +3 is bound hardly more deeply, if at all, than one that traps itself in the perfect crystal, which gains 0.35 eV with its self-interaction avoided. So it may belong or pass to the host, and that charge may not be stable. In such a compound of Ti, HSE06's gap may be too wide as well as too narrow, and the levels' depths err with it."]}, "run_times": {"this_property": ["Our DFT code, r²SCAN single point (6 atoms, 147 k-points): 3 s on 4 vCPUs (AMD EPYC).", "Our DFT code, HSE06 single point with band energies (6 atoms, 147 k-points, bands at 5 k-points): 23 s on 16 vCPUs (AMD EPYC).", "Our DFT code, r²SCAN single point with band energies (6 atoms, 243 k-points, bands at 4 k-points): 7 s on 4 vCPUs (AMD EPYC).", "Our DFT code, r²SCAN DFPT Γ-point phonons, permittivity and Born charges with their ground state (6 atoms, 200 k-points, further k-points of its own for the field's response): 23 s on 4 vCPUs (Intel Xeon).", "pydefect, finite-size charge corrections, 36 runs: 2 to 4 s each on 4 vCPUs, summing to 82 s.", "Its runs, timed or not, include those on the perfect crystal, and the semilocal search for the defect's structures."]}}